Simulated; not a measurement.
{"reaction": "V(NMe2)4 → VH(NMe2)3 + MeN=CH2", "what": "β-Hydride elimination from NMe2 in tetrakis(dimethylamido)vanadium, in the gas", "ligands": {"NMe2": "dimethylamido"}, "about": "Each species is calculated as one uncharged molecule in vacuum, in its lowest form found, whatever its form in a real solid, liquid or vapour. Molecules are chosen to fill series, and some have never been made.", "series": ["β-Hydride elimination from NMe2 in M(NMe2)4, in the gas", "β-Hydride elimination from X in VX4, in the gas"], "method": {"program": "The DFT code, in Gaussian basis sets, with all electrons and scalar relativity (X2C).", "structures": "Shapes, conformers and spins were searched with the learned potential OrbMol-v2. The lowest few of each spin were then relaxed in PBE0-D3(BJ), which also gave the harmonic vibrations. That used x2c-TZVPPall on C and H, and the energies' basis on other atoms.", "energies": "Single points on those structures, each with a search for lower electronic states, in x2c-TZVPPall (quadruple zeta from K on) with added diffuse functions, and with no counterpoise correction. Open shells are unrestricted, and so is a singlet where that lowers it. Each species has the spin that is lowest in ωB97M-V, which is the main method. ωB97M(2) is a double hybrid. Its second-order term can fail badly for a partly filled d shell, above all in the first row.", "thermal_terms": "An ideal gas at 1 bar, of rigid rotors with PBE0-D3(BJ)'s unscaled harmonic vibrations. The entropy of modes under about 100 cm⁻¹ is damped by Grimme's formula. Only one conformer counts, so entropies and free energies of floppy molecules are rough. All the methods share these terms, and the spin–orbit shift.", "charges_and_bond_orders": "Intrinsic charges and spin populations come from the DFT code's own form of intrinsic atomic orbitals, and bond orders are Wiberg–Mayer indices in similar orbitals.", "spin_orbit_coupling": "Only degenerate radicals' first-order lowering is counted, from their PBE0 orbitals, or for a free atom from the DFT code's built-in PBE atom."}, "check_against_measurements": "This kind of step is unchecked, as the check had no such case. On 16 measured enthalpies of reductive elimination (of H2, CH4, SiH4 or a halogen, mostly from groups 13 and 14), ωB97M-V is off by a mean of 11 kJ/mol (3.7%), and passes the marks that were set beforehand.", "check_of_the_search": "Of 139 random reactions that were searched again, with 2.5 times the effort and other random starts, 0 of 263 species and 2 of 32 saddles came out over 4 kJ/mol lower. The largest fall in a barrier was 41 kJ/mol (13%). The reaction enthalpies moved by a mean of 0.1 kJ/mol (0.04%). That leaves out 1 whose repeat hadn't ended.", "products_less_reactants": {"enthalpy_at_298_K_kJ_per_mol": {"ωB97M-V": 187.7, "PBE0-D3(BJ)": 203.1, "r²SCAN-D4": 201.1, "ωB97M(2)": 196.8}, "agreement": "The 4 values agree on its sign. They span 15 kJ/mol, or 8% of ωB97M-V's.", "its_parts_kJ_per_mol": {"ωB97M-V electronic energy": 205.7, "spin–orbit shift": 0.0, "PBE0-D3(BJ) zero-point energy": -18.7, "heating to 298 K": 0.8}, "PBE0-D3(BJ)_entropy_at_298_K_J_per_mol_K": 191, "ωB97M-V_Gibbs_energy_at_1_bar_kJ_per_mol": {"298 K": 131, "500 K": 91, "700 K": 51}, "D3(BJ)_dispersion's_part_of_PBE0's_value_kJ_per_mol": 21.4}, "barrier": {"path": "One step, in the reactant's spin, in which a hydrogen moves from the ligand's β carbon to the centre, through a four-membered ring. No other mechanism was searched, and one may be faster.", "search": "It's the lowest found in 40 tries with the learned potential OrbMol-v2, refined in PBE0-D3(BJ). It was followed downhill to both sides in PBE0-D3(BJ) too.", "check_against_measurements": "This reaction counts as unchecked, as the check had too few cases like it. A check on 9 measured activation energies (of β-hydride elimination from alkyls of B, Al and Ga, and of the decay of SiH4, Si2H6 and GeH4) missed its marks, as only 5 gave a saddle in PBE0. With ωB97M-V added for such saddles, 9 of the same cases give one, and ωB97M-V is off by a mean of 10 kJ/mol (6.3%), and most on Si2H6, whose saddle lies under its products. Its changes between like molecules are 83% off, and too few are clear for a verdict.", "from_the_separate_reactants_to_the_saddle_without_tunnelling": {"enthalpy_at_298_K_kJ_per_mol": {"ωB97M-V": 202.7, "PBE0-D3(BJ)": 211.6, "r²SCAN-D4": 200.4, "ωB97M(2)": 197.1}, "agreement": "The 4 values agree on its sign. They span 15 kJ/mol, or 7% of ωB97M-V's.", "its_parts_kJ_per_mol": {"ωB97M-V electronic energy": 217.0, "spin–orbit shift": 0.0, "PBE0-D3(BJ) zero-point energy": -11.8, "heating to 298 K": -2.5}, "PBE0-D3(BJ)_entropy_at_298_K_J_per_mol_K": -1, "ωB97M-V_Gibbs_energy_at_1_bar_kJ_per_mol": {"298 K": 203, "500 K": 202, "700 K": 200}, "D3(BJ)_dispersion's_part_of_PBE0's_value_kJ_per_mol": -3.1}, "saddle_in_PBE0-D3(BJ)": {"imaginary_wavenumber_cm⁻¹": 197, "breaking": [{"bond": "C–H", "length_Å": 1.875, "order": 0.21}, {"bond": "V–N", "length_Å": 2.404, "order": 0.24}], "forming": [{"bond": "V–H", "length_Å": 1.725, "order": 0.53}], "moving_hydrogen's_intrinsic_charge_e": -0.29, "centre's_intrinsic_charge_e": 1.22, "atoms_Å": "V 0.000 0.000 0.000; C 1.982 2.007 0.811; N 0.597 1.660 0.603; C -0.257 2.769 0.957; H 2.168 2.263 1.863; H 2.262 2.885 0.211; H 2.637 1.190 0.519; H -1.304 2.519 0.807; H -0.025 3.651 0.343; H -0.109 3.064 2.006; C -0.305 -2.679 1.183; N 0.555 -1.582 0.815; C 1.884 -1.767 1.340; H -1.315 -2.519 0.811; H -0.349 -2.807 2.275; H 0.066 -3.625 0.764; H 2.337 -2.699 0.973; H 2.536 -0.942 1.053; H 1.869 -1.827 2.438; C 1.122 0.399 -2.216; N 1.942 -0.178 -1.406; C 2.349 -1.513 -1.789; H 0.865 -0.016 -3.195; H -0.592 -0.071 -1.618; H 0.871 1.443 -2.057; H 1.634 -2.253 -1.413; H 3.324 -1.742 -1.357; H 2.418 -1.622 -2.877; C -1.992 0.096 2.048; N -1.743 0.043 0.630; C -2.977 0.017 -0.112; H -1.055 0.114 2.605; H -2.574 -0.774 2.385; H -2.569 0.991 2.322; H -2.783 -0.032 -1.181; H -3.583 0.912 0.092; H -3.592 -0.851 0.171"}}, "rates": {"method": "Transition-state theory for this one path, with no tunnelling or recrossing. It's capped where the step or its reverse would outrun the collisions of hard spheres 5 Å across. It's the forward rate alone, in the high-pressure limit, so a small molecule at a reactor's pressure can be far slower, and a surface far faster. The rates aren't checked against measurements, and an error of 10 kJ/mol changes one 8-fold at 300 °C. The methods share their entropies, whose error can be tenfold too, and isn't in the spread.", "200 °C": {"log10_of_the_rate_per_s": {"ωB97M-V": -9.3, "PBE0-D3(BJ)": -10.3, "r²SCAN-D4": -9.1, "ωB97M(2)": -8.7}, "spread_across_methods_in_powers_of_ten": 1.6, "in_ωB97M-V": {"set_by": "the saddle", "ΔH_kJ_per_mol": 202, "log10_of_the_prefactor_of_exp(−ΔH/RT)_per_s": 13.0}}, "300 °C": {"log10_of_the_rate_per_s": {"ωB97M-V": -5.3, "PBE0-D3(BJ)": -6.1, "r²SCAN-D4": -5.1, "ωB97M(2)": -4.8}, "spread_across_methods_in_powers_of_ten": 1.3, "in_ωB97M-V": {"set_by": "the saddle", "ΔH_kJ_per_mol": 202, "log10_of_the_prefactor_of_exp(−ΔH/RT)_per_s": 13.1}}, "400 °C": {"log10_of_the_rate_per_s": {"ωB97M-V": -2.4, "PBE0-D3(BJ)": -3.1, "r²SCAN-D4": -2.2, "ωB97M(2)": -2.0}, "spread_across_methods_in_powers_of_ten": 1.1, "in_ωB97M-V": {"set_by": "the saddle", "ΔH_kJ_per_mol": 202, "log10_of_the_prefactor_of_exp(−ΔH/RT)_per_s": 13.2}}}, "species": [{"species": "V(NMe2)4", "name": "tetrakis(dimethylamido)vanadium", "formula": "C8H24N4V", "spin": "doublet", "⟨S²⟩_in_ωB97M-V": 0.766, "starts_relaxed": {"by the learned potential": 32, "by DFT, until clearly higher": 1}, "in_PBE0-D3(BJ)": {"bonds_to_the_centre": [{"ligand": "NMe2", "count": 4, "distances_Å": {"V–N": 1.858}, "bond_order": 0.93, "relaxed_force_constant_N_per_m": 320, "ligand's_intrinsic_charge_e": -0.32}], "angles_degrees": {"N–V–N": [109, 111]}, "centre's_charge_e": {"intrinsic": 1.29, "Bader": 1.95}, "centre's_intrinsic_spin_population": 1.18, "dipole_moment_D": 0.01, "highest_filled_level_eV": -5.72, "orbital_gap_eV": 5.02, "zero_point_energy_kJ_per_mol": 858.9, "entropy_at_298_K_J_per_mol_K": 589, "strongest_harmonic_infrared_bands_[cm⁻¹,km/mol]": [[604, 185], [990, 321], [998, 235], [2970, 964], [3004, 381]], "atoms_Å": "V 0.000 0.000 0.000; C 1.621 2.334 0.573; N 0.350 1.675 0.724; C -0.426 2.230 1.804; H 2.220 2.288 1.495; H 1.490 3.397 0.326; H 2.202 1.872 -0.227; H -1.367 1.691 1.919; H -0.661 3.288 1.620; H 0.112 2.180 2.763; C 0.068 -1.813 2.261; N 0.716 -1.347 1.061; C 2.109 -1.711 1.020; H -0.976 -1.498 2.282; H 0.556 -1.427 3.168; H 0.091 -2.911 2.324; H 2.233 -2.804 1.022; H 2.581 -1.321 0.117; H 2.661 -1.322 1.887; C 0.768 1.012 -2.608; N 0.774 -0.095 -1.687; C 1.033 -1.349 -2.346; H 0.024 0.878 -3.407; H 0.539 1.944 -2.089; H 1.747 1.128 -3.095; H 0.298 -1.557 -3.138; H 0.999 -2.174 -1.632; H 2.026 -1.352 -2.819; C -2.737 0.824 -0.493; N -1.841 -0.234 -0.104; C -2.447 -1.534 -0.233; H -2.243 1.794 -0.417; H -3.627 0.847 0.151; H -3.090 0.705 -1.528; H -1.738 -2.318 0.036; H -2.791 -1.727 -1.260; H -3.323 -1.630 0.424"}}, {"species": "VH(NMe2)3", "name": "tris(dimethylamido)hydridovanadium", "formula": "C6H19N3V", "spin": "doublet", "⟨S²⟩_in_ωB97M-V": 0.769, "starts_relaxed": {"by the learned potential": 32, "by DFT, until clearly higher": 2}, "in_PBE0-D3(BJ)": {"bonds_to_the_centre": [{"ligand": "H", "count": 1, "distances_Å": {"V–H": 1.661}, "bond_order": 0.81, "relaxed_force_constant_N_per_m": 173, "ligand's_intrinsic_charge_e": -0.33}, {"ligand": "NMe2", "count": 1, "distances_Å": {"V–N": 1.825}, "bond_order": 1.07, "relaxed_force_constant_N_per_m": 365, "ligand's_intrinsic_charge_e": -0.22}, {"ligand": "NMe2", "count": 2, "distances_Å": {"V–N": 1.847}, "bond_order": 0.95, "relaxed_force_constant_N_per_m": 329, "ligand's_intrinsic_charge_e": -0.31}], "angles_degrees": {"H–V–N": [102, 110], "N–V–N": [111, 112]}, "centre's_charge_e": {"intrinsic": 1.17, "Bader": 1.84}, "centre's_intrinsic_spin_population": 1.21, "dipole_moment_D": 1.92, "highest_filled_level_eV": -5.83, "orbital_gap_eV": 4.76, "zero_point_energy_kJ_per_mol": 661.0, "entropy_at_298_K_J_per_mol_K": 520, "strongest_harmonic_infrared_bands_[cm⁻¹,km/mol]": [[981, 163], [997, 226], [1748, 309], [2974, 455], [2987, 158]], "atoms_Å": "V 0.000 0.000 0.000; H 0.671 -0.209 1.505; C -0.715 -2.726 -0.603; N -1.128 -1.429 -0.126; C -2.484 -1.416 0.364; H -1.341 -3.057 -1.443; H 0.322 -2.699 -0.936; H -0.798 -3.483 0.187; H -2.616 -2.136 1.182; H -2.745 -0.427 0.740; H -3.195 -1.685 -0.430; C -2.060 1.905 -0.905; N -0.937 1.590 -0.067; C -0.290 2.757 0.477; H -2.490 0.995 -1.329; H -1.778 2.565 -1.738; H -2.850 2.417 -0.338; H 0.014 3.465 -0.307; H -0.949 3.293 1.173; H 0.601 2.472 1.046; C 1.162 -0.482 -2.667; N 1.312 -0.074 -1.298; C 2.515 0.684 -1.059; H 1.976 -1.153 -2.974; H 0.219 -1.014 -2.808; H 1.172 0.377 -3.354; H 2.548 1.035 -0.023; H 3.412 0.069 -1.212; H 2.592 1.558 -1.722"}}, {"species": "MeN=CH2", "name": "N-methylmethanimine", "formula": "C2H5N", "smiles": "C=NC", "spin": "singlet"}], "run_times": ["search over shapes, conformers and spins, with the learned potential OrbMol-v2, 3 runs (8 to 37 atoms): 23 to 263 s each on 4 vCPUs (AMD EPYC).", "PBE0-D3(BJ) relaxations and vibrations, in the DFT code, 2 runs (29 to 37 atoms): 437 to 478 s each on 16 vCPUs (AMD EPYC).", "single points in four functionals, with PBE0's charges and bond orders, in the DFT code, 3 runs (29 to 37 atoms): 199 to 321 s each on 16 vCPUs (AMD EPYC).", "PBE0-D3(BJ) relaxations and vibrations, in the DFT code (8 atoms): 34 s on 4 vCPUs (AMD EPYC).", "single points in four functionals, with PBE0's charges and bond orders, in the DFT code (8 atoms): 23 s on 4 vCPUs (AMD EPYC).", "search for the saddle point, with the learned potential OrbMol-v2 (37 atoms): 1,562 s on 4 vCPUs (AMD EPYC).", "PBE0-D3(BJ) saddle search and vibrations, in the DFT code (37 atoms): 1,555 s on 16 vCPUs (AMD EPYC)."]}